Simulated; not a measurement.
{"formula": "C10H14N2O2S", "space_group": "P-1", "property": "electric field gradients and quadrupole couplings", "method": {"name": "r²SCAN+rVV10", "program": "dft", "known_error": "In our tests on 74 crystals, 83 quadrupole couplings of various elements lay typically 10% from the measured ones, and within 25% four times in five, though small ones can be far off."}, "notes": ["The gradients are for atoms at rest. Vzz is the tensor's principal value of largest size. A coupling is the size of eQVzz/h, for the isotope's tabulated quadrupole moment Q (Stone, IAEA, INDC(NDS)-0833, 2021). A site's number counts its element's sites in the structure's order.", "Our tests had no ²H, and no ¹⁴N in a molecule. Where water or a CH₃, NH₃ or NH₄ group turns, a measured coupling is an average, and can be far smaller.", "The remaining notes are on the crystal's structure and ground state.", "In a crystal of molecules, the gap in r²SCAN+rVV10 was typically 35 to 45% narrower than by G₀W₀ in our tests."], "values": {"sites": {"C1": {"Vzz_1e21_V_per_m2": 3.17, "asymmetry": 0.22}, "C2": {"Vzz_1e21_V_per_m2": -2.12, "asymmetry": 0.32}, "C3": {"Vzz_1e21_V_per_m2": 2.84, "asymmetry": 0.03}, "C4": {"Vzz_1e21_V_per_m2": 3.03, "asymmetry": 0.19}, "C5": {"Vzz_1e21_V_per_m2": 3.05, "asymmetry": 0.3}, "C6": {"Vzz_1e21_V_per_m2": 3.54, "asymmetry": 0.21}, "C7": {"Vzz_1e21_V_per_m2": 0.63, "asymmetry": 0.64}, "C8": {"Vzz_1e21_V_per_m2": 2.94, "asymmetry": 0.03}, "C9": {"Vzz_1e21_V_per_m2": 0.75, "asymmetry": 0.76}, "C10": {"Vzz_1e21_V_per_m2": 0.79, "asymmetry": 0.35}, "H1": {"Vzz_1e21_V_per_m2": 3.13, "asymmetry": 0.19, "isotope": "2H", "quadrupole_coupling_size_MHz": 0.216, "highest_NQR_line_MHz": 0.173}, "H2": {"Vzz_1e21_V_per_m2": 2.87, "asymmetry": 0.05, "isotope": "2H", "quadrupole_coupling_size_MHz": 0.198, "highest_NQR_line_MHz": 0.151}, "H3": {"Vzz_1e21_V_per_m2": 2.77, "asymmetry": 0.07, "isotope": "2H", "quadrupole_coupling_size_MHz": 0.192, "highest_NQR_line_MHz": 0.147}, "H4": {"Vzz_1e21_V_per_m2": 2.82, "asymmetry": 0.07, "isotope": "2H", "quadrupole_coupling_size_MHz": 0.195, "highest_NQR_line_MHz": 0.15}, "H5": {"Vzz_1e21_V_per_m2": 2.75, "asymmetry": 0.03, "isotope": "2H", "quadrupole_coupling_size_MHz": 0.19, "highest_NQR_line_MHz": 0.144}, "H6": {"Vzz_1e21_V_per_m2": 2.82, "asymmetry": 0.03, "isotope": "2H", "quadrupole_coupling_size_MHz": 0.195, "highest_NQR_line_MHz": 0.148}, "H7": {"Vzz_1e21_V_per_m2": 2.77, "asymmetry": 0.04, "isotope": "2H", "quadrupole_coupling_size_MHz": 0.191, "highest_NQR_line_MHz": 0.145}, "H8": {"Vzz_1e21_V_per_m2": 2.75, "asymmetry": 0.04, "isotope": "2H", "quadrupole_coupling_size_MHz": 0.19, "highest_NQR_line_MHz": 0.144}, "H9": {"Vzz_1e21_V_per_m2": 2.76, "asymmetry": 0.02, "isotope": "2H", "quadrupole_coupling_size_MHz": 0.191, "highest_NQR_line_MHz": 0.144}, "H10": {"Vzz_1e21_V_per_m2": 2.82, "asymmetry": 0.04, "isotope": "2H", "quadrupole_coupling_size_MHz": 0.195, "highest_NQR_line_MHz": 0.148}, "H11": {"Vzz_1e21_V_per_m2": 2.8, "asymmetry": 0.07, "isotope": "2H", "quadrupole_coupling_size_MHz": 0.193, "highest_NQR_line_MHz": 0.148}, "H12": {"Vzz_1e21_V_per_m2": 2.74, "asymmetry": 0.04, "isotope": "2H", "quadrupole_coupling_size_MHz": 0.189, "highest_NQR_line_MHz": 0.144}, "H13": {"Vzz_1e21_V_per_m2": 2.8, "asymmetry": 0.04, "isotope": "2H", "quadrupole_coupling_size_MHz": 0.193, "highest_NQR_line_MHz": 0.147}, "H14": {"Vzz_1e21_V_per_m2": 2.78, "asymmetry": 0.03, "isotope": "2H", "quadrupole_coupling_size_MHz": 0.192, "highest_NQR_line_MHz": 0.145}, "O1": {"Vzz_1e21_V_per_m2": 12.3, "asymmetry": 0.09, "isotope": "17O", "quadrupole_coupling_size_MHz": 7.63, "highest_NQR_line_MHz": 2.29}, "O2": {"Vzz_1e21_V_per_m2": 11.5, "asymmetry": 0.22, "isotope": "17O", "quadrupole_coupling_size_MHz": 7.09, "highest_NQR_line_MHz": 2.11}, "N1": {"Vzz_1e21_V_per_m2": -10.3, "asymmetry": 0.33, "Vzz_axis": "at 68° to the line to its nearest atom, an H", "isotope": "14N", "quadrupole_coupling_size_MHz": 5.09, "highest_NQR_line_MHz": 4.24}, "N2": {"Vzz_1e21_V_per_m2": -9.78, "asymmetry": 0.72, "Vzz_axis": "at 40° to its shortest bond (to C)", "isotope": "14N", "quadrupole_coupling_size_MHz": 4.83, "highest_NQR_line_MHz": 4.49}, "S": {"Vzz_1e21_V_per_m2": 3.77, "asymmetry": 0.47, "isotope": "33S", "quadrupole_coupling_size_MHz": 6.32, "highest_NQR_line_MHz": 3.27}}}, "structure": {"cell": {"a": 8.029, "b": 8.129, "c": 9.824, "alpha": 76.89, "beta": 76.97, "gamma": 62.7}, "sites": [["C", "2i", -0.0143, 0.2325, 0.4473], ["C", "2i", 0.0055, 0.328, 0.3124], ["C", "2i", 0.1129, 0.1948, 0.5379], ["C", "2i", 0.1507, 0.3847, 0.2669], ["C", "2i", 0.2347, 0.9234, 0.0694], ["C", "2i", 0.2601, 0.2502, 0.4946], ["C", "2i", 0.321, 0.9807, 0.9264], ["C", "2i", 0.2767, 0.3456, 0.3584], ["C", "2i", 0.3273, 0.7265, 0.1375], ["C", "2i", 0.3996, 0.2078, 0.5909], ["H", "2i", 0.08, 0.2722, 0.0029], ["H", "2i", 0.1267, 0.8128, 0.5201], ["H", "2i", 0.098, 0.1184, 0.6425], ["H", "2i", 0.1655, 0.4569, 0.1607], ["H", "2i", 0.2212, 0.0263, 0.8511], ["H", "2i", 0.2445, 0.7029, 0.2377], ["H", "2i", 0.3441, 0.6308, 0.0676], ["H", "2i", 0.3538, 0.0976, 0.9254], ["H", "2i", 0.3299, 0.2826, 0.6821], ["H", "2i", 0.4504, 0.8648, 0.8894], ["H", "2i", 0.3923, 0.3862, 0.3237], ["H", "2i", 0.4698, 0.693, 0.1549], ["H", "2i", 0.4876, 0.7518, 0.4639], ["H", "2i", 0.5363, 0.9413, 0.3683], ["O", "2i", 0.1883, 0.4551, 0.8935], ["O", "2i", 0.2874, 0.6928, 0.7393], ["N", "2i", -0.0034, 0.2173, 0.0734], ["N", "2i", 0.083, 0.0331, 0.1384], ["S", "2i", 0.1396, 0.6384, 0.8101]], "relaxed_in": "r²SCAN+rVV10", "starting_structure": "a measured one from the Crystallography Open Database"}, "ground_state": {"method": "r²SCAN+rVV10", "program": "dft", "energy_above_hull_meV_per_atom": 225, "magnetic_order": "none"}, "notes_on_the_results": {"notes": ["By Löwdin's projections, N1's p orbital along the axis of Vzz holds 1.70 electrons, and the two across it 1.18 each on average; N2's p orbital along the axis of Vzz holds 1.57 electrons, and the two across it 1.11 each on average. These counts move charge from anions to cations, so they compare only between sites with like neighbours, and to about 0.03 electron. In our tests such counts followed large changes of a gradient, but not always those of about 10%."]}, "run_times": {"this_property": ["r²SCAN+rVV10 single point with electric field gradients (58 atoms, 80 k-points): 27 s on 16 vCPUs (AMD EPYC).", "r²SCAN+rVV10 single point (58 atoms, 80 k-points): 44 s on 16 vCPUs (AMD EPYC).", "Together these used 19 vCPU-minutes."]}}